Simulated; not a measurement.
{"formula": "Cs2NaPu3O12", "space_group": "R-3m", "property": "relaxed structure and formation energy", "method": {"name": "r²SCAN", "program": "dft", "known_error": "On compounds of Pa to Cm in our tests, with or without rVV10, it missed over 50 measured formation enthalpies by 0.07 to 0.08 eV per atom and 147 volumes by 2.2% on average."}, "notes": ["A learned potential took the relaxation's first steps, and DFT finished it. No distortion of lower symmetry was looked for, except any that an order of spins or orbitals brings, so the crystal may be unstable against one.", "The values with spin–orbit coupling rest on a further run, with no atom moved and the spins started along c. All the others leave it out. With Pa to Cm we haven't tested the coupling's effect on the formation energy against measurement, and it can differ much between functionals and between programs.", "The hull is built from a list of measured and predicted phases of these elements, in the same method. Most of those were relaxed by a learned potential and then loosely by DFT, which in a few left the potential's cell as it was.", "In our tests the cohesive energies of Th to Cm missed by up to 1 eV per atom.", "The density takes Pu's mass number as 244.", "A label such as O1 counts that element's sites, in the structure's order.", "The formation energy is relative to bcc Cs, bcc Na, distorted δ-Pu (not its usual form, antiferromagnetic in r²SCAN, unlike the real metal) and O₂ molecules.", "Our list of phases has no other structure of this formula, so none was compared.", "A partly filled 5f shell has several states in r²SCAN, and a calculation can end in one that is up to 0.1 eV per atom above the lowest, with another gap and another ranking of the magnetic orders.", "The moments on plutonium are the spins alone, without the orbital moment, which opposes the spin and is usually as large or larger. The real moments on plutonium, and their order, may be quite different, or they may vanish.", "Plutonium has no stable isotope, so this crystal is radioactive.", "With spin–orbit coupling a gap in r²SCAN is usually too narrow, so it needn't be nearer the real one than the gap without.", "r²SCAN can choose the wrong magnetic order, or give one to a crystal that really has none."], "caution": "Some of these results are doubtful; see the notes after them.", "values": {"formation_energy_eV_per_atom": -2.378, "energy_above_hull_meV_per_atom": 28, "cohesive_energy_eV_per_atom": 4.95, "band_gap_eV": 1.15, "gap_is_direct": false, "least_direct_gap_eV": 1.19, "density_g_per_cm3": 6.15, "volume_Å3_per_atom": 18.21, "magnetic_order": "ferrimagnetic", "kind_of_order_is_decided_in_this_method": false, "net_moment_μB_per_formula_unit": 1.0, "formation_energy_with_spin_orbit_eV_per_atom": -2.467, "band_gap_with_spin_orbit_eV": 0.87, "dimensions_of_bonding": 3, "is_polar": false, "nearest_neighbours_Å": {"Pu–O": 1.8, "Na–O": 2.33, "Cs–O": 3.35}, "neighbours": {"Cs": "9 O (3 at 3.35, 3 at 3.37 and 3 at 3.69 Å) [9 more O at 4.00 to 4.02 Å]", "Na": "6 O at 2.33 Å [NaO₆ octahedron, angles 85 to 95°]", "Pu": "6 O (2 at 1.80 and 4 at 2.10 Å, the nearest two 180° apart) [PuO₆ octahedron, uneven bonds, angles 86 to 94°]", "O1": "2 Pu at 2.10 Å (142° apart) and 2 Cs at 3.37 and 3.69 Å", "O2": "1 Pu at 1.80 Å, 1 Na at 2.33 Å and 1 Cs at 3.35 Å"}, "shortest_distances_of_other_pairs_Å": {"Na–Pu": 3.77, "Pu–Pu": 3.98}, "lowest_mixture_of_other_formulas": [{"formula": "CsPuO4", "space_group": "P2_1/c", "share_of_atoms": 0.667, "formation_energy_eV_per_atom": -2.418, "structure_is_by_analogy": true}, {"formula": "Na2Pu2O7", "space_group": "P2_1/m", "share_of_atoms": 0.306, "formation_energy_eV_per_atom": -2.595, "structure_is_by_analogy": true}, {"formula": "O2", "space_group": "C2/m", "share_of_atoms": 0.028, "formation_energy_eV_per_atom": -0.028, "structure_is_from": "the Materials Project"}], "energy_above_that_mixture_meV_per_atom": 28}, "structure": {"cell": {"a": 7.952, "c": 17.958}, "sites": [["Cs", "6c", 0, 0, 0.3826], ["Na", "3a", 0, 0, 0], ["Pu", "9d", 0.5, 0, 0.5], ["O", "18h", 0.1283, 0.8717, 0.1818], ["O", "18h", 0.1443, 0.8557, 0.9321]], "relaxed_in": "r²SCAN", "before_relaxation": {"source": "a calculated one from the Alexandria database", "space_group": "R-3m", "cell": {"a": 8.024, "c": 18.451}, "sites": [["Cs", "6c", 0, 0, 0.3819], ["Na", "3a", 0, 0, 0], ["Pu", "9d", 0.5, 0, 0.5], ["O", "18h", 0.1275, 0.8725, 0.1782], ["O", "18h", 0.1487, 0.8513, 0.9322]]}}, "notes_on_the_results": {"notes": ["Through its 6 O, Na shares corners with 6 Pu. Through its 6 O, Pu shares corners with 2 Na and 4 Pu (Pu–O–Pu 142°). That count leaves out Cs.", "The magnetic order is undecided, since the lowest states are too close to rank with confidence.", "The band gap runs from the top of the valence bands at Γ in the minority spin to the bottom of the conduction bands at Γ in the other. The least direct gap within one spin lies at Γ. r²SCAN puts the filled 5f levels of plutonium too high and the empty ones too low, so the real gap may be much wider than r²SCAN's, as it was by 1.5 to 2 eV in our tests of three dioxides."]}, "run_times": {"relaxation_and_ground_state": ["The learned potential PET-OMat, first guess at the structure, which DFT may not use (18 atoms): 9 s on 4 vCPUs (Intel Xeon).", "r²SCAN single point, 6 runs (18 atoms): from 18 s (3×3×3 k-mesh, light settings) to 68 s (4×4×4 k-mesh, spin-polarised, light settings) on 4 vCPUs (Intel Xeon), summing to 4.5 min.", "r²SCAN single point, 14 runs (spin-polarised): from 15 s (18 atoms, 3×3×3 k-mesh, light settings) to 3.5 min (36 atoms, 32 k-points, light settings) on 16 vCPUs, summing to 15 min.", "r²SCAN relaxation (18 atoms, 3×3×3 k-mesh, spin-polarised, 10 steps): 79 s on 16 vCPUs (Intel Xeon).", "r²SCAN single point with band energies, 3 runs (18 atoms, spin-polarised): from 31 s (3×3×3 k-mesh, bands at 12 k-points) to 95 s (196 k-points, bands at 86 k-points) on 16 vCPUs (Intel Xeon), summing to 3.3 min.", "r²SCAN+SOC single point with band energies, 2 runs (18 atoms, 3×3×3 k-mesh): 55 s (bands at 12 k-points) and 11 min (with a search for the band edges over many further k-points) on 16 vCPUs.", "Together these used 8.8 vCPU-hours."]}}